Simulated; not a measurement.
{"formula": "Sr4Pd4O11", "space_group": "P1", "property": "relaxed structure and formation energy", "method": {"name": "r²SCAN", "program": "dft", "known_error": "On oxides and halides in our tests, it missed measured formation enthalpies by 0.07 eV per atom and volumes by 1% on average. Its competing phases and elements may have used any of our builds. Put on one zero, their energies agreed within 0.13 meV per atom in nine of ten, but about one magnetic run in fifty ended in another state."}, "notes": ["The hull is built from a list of measured and predicted phases of these elements, in the same method. Most of those were relaxed by a learned potential and then loosely by DFT, which in a few left the potential's cell as it was.", "In our tests the cohesive energies of 22 transition metals missed by 0.4 eV per atom on average, and a compound carries its elements' errors in proportion.", "A label such as Sr1 counts that element's sites, in the structure's order.", "The formation energy is relative to fcc Sr (ferromagnetic in r²SCAN, unlike the real metal; the moments lower that metal by about 8 meV per Sr atom), fcc Pd (ferromagnetic in r²SCAN, unlike the real metal; the moments lower that metal by about 10 meV per Pd atom) and O₂ molecules.", "Our list of phases has no other structure of this formula, so none was compared."], "caution": "Some of these results are doubtful; see the notes after them.", "values": {"formation_energy_eV_per_atom": -1.598, "energy_above_hull_meV_per_atom": 94, "cohesive_energy_eV_per_atom": 4.48, "band_gap_eV": 0.06, "gap_is_direct": false, "least_direct_gap_eV": 0.12, "density_g_per_cm3": 6.38, "volume_Å3_per_atom": 13.05, "magnetic_order": "none", "dimensions_of_bonding": 3, "is_polar": true, "nearest_neighbours_Å": {"Pd–O": 2.0, "Sr–O": 2.42}, "neighbours": {"Sr1": "9 O at 2.43 to 3.13 Å [1 more O at 3.27 Å]", "Sr2": "11 O at 2.42 to 3.21 Å", "Sr3": "9 O (7 at 2.44 to 2.68 and 2 at 3.12 to 3.21 Å) [2 more O at 3.39 to 3.46 Å]", "Sr4": "9 O at 2.44 to 3.22 Å [2 more O at 3.37 to 3.41 Å]", "Pd1 and Pd3": "5 O at 2.00 to 2.07 Å [PdO₅ square pyramid]", "Pd2 and Pd4": "6 O at 2.00 to 2.09 Å [PdO₆ octahedron, angles 81 to 96°]", "O1": "2 Pd at 2.00 and 2.03 Å (154° apart) and 3 Sr (1 at 2.43, 1 at 2.59 and 1 at 3.12 Å)", "O2 and O9": "2 Pd at 2.00 to 2.07 Å (156 to 167° apart) and 4 Sr at 2.46 to 3.21 Å", "O3, O4, O5 and O10": "2 Pd at 2.00 to 2.05 Å (153 to 154° apart) and 3 Sr at 2.43 to 2.90 Å", "O6 and O7": "2 Pd at 2.01 to 2.04 Å (152 to 155° apart) and 4 Sr (2 at 2.46 to 2.56 and 2 at 3.08 to 3.22 Å)", "O8": "2 Pd at 2.06 and 2.09 Å (160° apart) and 4 Sr (3 at 2.44 to 2.73 and 1 at 3.14 Å)", "O11": "2 Pd at 2.01 and 2.03 Å (153° apart) and 3 Sr (1 at 2.42, 1 at 2.73 and 1 at 2.81 Å)"}, "shortest_distances_of_other_pairs_Å": {"Sr–Pd": 3.22, "Sr–Sr": 3.75, "Pd–Pd": 3.91}, "lowest_mixture_of_other_formulas": [{"formula": "Sr2Pd3O8", "space_group": "C2/m", "share_of_atoms": 0.494, "formation_energy_eV_per_atom": -1.389, "structure_is_from": "Alexandria"}, {"formula": "Sr3Pd2O6", "space_group": "C2/c", "share_of_atoms": 0.482, "formation_energy_eV_per_atom": -2.022, "structure_is_by_analogy": true}, {"formula": "SrPd3O4", "space_group": "Pm-3n", "share_of_atoms": 0.023, "formation_energy_eV_per_atom": -1.309, "structure_is_from": "the Materials Project"}], "energy_above_that_mixture_meV_per_atom": 94}, "structure": {"cell": {"a": 5.574, "b": 5.65, "c": 7.874, "alpha": 91.13, "beta": 90.2, "gamma": 90.88}, "sites": [["Sr", "1a", 0, 0, 0], ["Sr", "1a", 0.0604, 0.9851, 0.4983], ["Sr", "1a", 0.5153, 0.5332, 0.9912], ["Sr", "1a", 0.5839, 0.5085, 0.5003], ["Pd", "1a", 0.0448, 0.505, 0.2459], ["Pd", "1a", 0.0503, 0.5023, 0.7475], ["Pd", "1a", 0.5387, 0.0159, 0.2476], ["Pd", "1a", 0.5404, 0.0147, 0.749], ["O", "1a", 0.0628, 0.4261, -0.0018], ["O", "1a", 0.104, 0.5523, 0.4946], ["O", "1a", 0.2536, 0.802, 0.7921], ["O", "1a", 0.2587, 0.7962, 0.2018], ["O", "1a", 0.3453, 0.3038, 0.7132], ["O", "1a", 0.5097, 0.9415, 0.4977], ["O", "1a", 0.5531, 0.1004, 0.0017], ["O", "1a", 0.7556, 0.7174, 0.7705], ["O", "1a", 0.7668, 0.7308, 0.2331], ["O", "1a", 0.8305, 0.2275, 0.2944], ["O", "1a", 0.8369, 0.2169, 0.704]], "relaxed_in": "r²SCAN", "before_relaxation": {"source": "a calculated one from the Open Quantum Materials Database", "space_group": "P1", "cell": {"a": 5.637, "b": 5.641, "c": 7.896, "alpha": 90.72, "beta": 90.44, "gamma": 90.57}, "sites": [["Sr", "1a", 0, 0, 0], ["Sr", "1a", 0.0762, 0.9995, 0.5005], ["Sr", "1a", 0.5167, 0.5386, 0.9922], ["Sr", "1a", 0.6009, 0.5142, 0.4994], ["Pd", "1a", 0.0526, 0.5058, 0.2461], ["Pd", "1a", 0.056, 0.507, 0.7495], ["Pd", "1a", 0.5449, 0.0198, 0.2468], ["Pd", "1a", 0.5475, 0.0192, 0.7488], ["O", "1a", 0.0861, 0.4206, 0.0003], ["O", "1a", 0.0863, 0.5745, 0.4961], ["O", "1a", 0.2578, 0.8086, 0.7955], ["O", "1a", 0.2629, 0.8027, 0.2017], ["O", "1a", 0.3451, 0.3045, 0.697], ["O", "1a", 0.5163, 0.9393, 0.4963], ["O", "1a", 0.5605, 0.1107, 0.0012], ["O", "1a", 0.7578, 0.7166, 0.7773], ["O", "1a", 0.7673, 0.7279, 0.226], ["O", "1a", 0.8392, 0.2263, 0.2948], ["O", "1a", 0.8453, 0.217, 0.7053]]}}, "notes_on_the_results": {"notes": ["DFT reaches this structure both by itself and after a learned potential has taken the relaxation's first steps. No distortion of lower symmetry was looked for, except any that an order of spins or orbitals brings, so the crystal may be unstable against one.", "With a gap as narrow as this crystal's, r²SCAN can put the wrong valley lowest, as it does in Ge.", "Through its 9 to 11 O, each Sr shares faces with 2 to 5 Sr and 2 to 6 Pd, edges with 1 to 3 Sr and 2 to 6 Pd, and corners with 6 to 10 Sr and 0 to 1 Pd. Through its 5 to 6 O, each Pd shares faces with 2 to 5 Sr, edges with 3 to 5 Sr, and corners with 0 to 1 Sr and 5 to 6 Pd (Pd–O–Pd 152 to 167°).", "No lower state came from starting with parallel or opposed spins.", "The band gap is indirect, from a point near k = (−0.24, 0.23, 0.06) to the zone-boundary point k = (0, 0, 0.5). The least direct gap lies at Γ. Here k is in the reciprocal axes of the conventional cell.", "In r²SCAN, a gap as narrow as this crystal's is often half the real one, or less."]}, "run_times": {"relaxation_and_ground_state": ["The learned potential PET-MAD, first guess at the structure, which DFT may not use (19 atoms): 30 s on 4 vCPUs (AMD EPYC).", "r²SCAN single point, 13 runs (19 atoms): from 12 s (36 k-points, spin-polarised) to 47 s (350 k-points) on 16 vCPUs, summing to 4.8 min.", "r²SCAN relaxation, 2 runs (19 atoms, 6 steps): 25 s (64 k-points) and 28 s (150 k-points) on 16 vCPUs.", "r²SCAN single point with band energies, 3 runs (19 atoms, 192 k-points): from 30 s (bands at 102 k-points) to 83 s (bands at 454 k-points) on 16 vCPUs, summing to 2.4 min.", "Together these used 2.2 vCPU-hours."]}}